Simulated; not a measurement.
{"formula": "Cd2Sn2Sb3As", "space_group": "C2", "property": "Seebeck coefficient against doping and temperature", "of": {"carriers": "electrons"}, "method": {"name": "Boltzmann equation at a constant relaxation time, on r²SCAN's bands with spin–orbit coupling and without rVV10", "program": "The DFT code and BoltzTraP2 26.3.1", "known_error": "In our tests on six undoped semimetals at 300 K, it had the wrong sign in four, and missed the measured coefficients by 9 to 177 μV/K. In later tests with the DFT code on ScAs and WSi₂, whose bands overlap by over 1 eV, it had the right signs, and missed their small coefficients by up to 7 μV/K. In our tests on 18 doped crystals with gaps under 1 eV in r²SCAN, it missed 76 measured coefficients by 24 μV/K in the median, and nine in ten by under 100."}, "notes": ["BoltzTraP2 interpolated the bands from 492 k-points that symmetry leaves distinct, and misses further points near the edges by about 3 meV.", "The undoped values hang on the gap, and the coefficient above all on the assumption that electrons and holes have the same relaxation time.", "Each mass is that of one parabolic band with as many electrons and the same conductivity or Seebeck coefficient. Those are of the electrons alone, and count the undoped crystal's own among them.", "The values without an axis are for grains of all orientations side by side. In so low a symmetry the axes are the conductivity's principal ones, which are found anew at each doping and temperature.", "While one sign of carrier conducts, the coefficient depends on how the relaxation time changes with energy, and not on its length. The second set of values has scattering in proportion to the density of states, which in doped crystals missed measurements by more, nearly always falling short, and sometimes had the wrong sign.", "Doping only moves the Fermi level in the static crystal's bands, which is crude at 10²¹ per cm³. Phonon drag and polarons are left out, and whether the crystal can be so doped or so heated isn't calculated."], "caution": "Some of these results are doubtful; see the notes after them.", "values": {"net_doping_per_cm3": [1e+18, 1e+19, 1e+20, 1e+21], "seebeck_coefficient_microvolt_per_K": {"300 K": [-94, -67, -56, null], "600 K": [-91, -137, -111, null], "900 K": [-98, -150, -159, null]}, "seebeck_coefficient_with_scattering_by_density_of_states_microvolt_per_K": {"300 K": [-63, 38, -2, null], "600 K": [-54, 6, 20, null], "900 K": [-44, -22, 31, null]}, "seebeck_coefficient_by_axis_microvolt_per_K": {"best conducting": {"300 K": [-89, -64, -54, null], "600 K": [-83, -130, -108, null], "900 K": [-87, -140, -155, null]}, "second": {"300 K": [-98, -71, -58, null], "600 K": [-96, -146, -115, null], "900 K": [-107, -160, -163, null]}, "third": {"300 K": [-98, -67, -56, null], "600 K": [-97, -138, -112, null], "900 K": [-104, -154, -159, null]}}, "conductivity_over_relaxation_time_1e18_per_ohm_m_s": {"300 K": [0.62, 2.9, 15, null], "600 K": [1.3, 2.6, 14, null], "900 K": [2.6, 3.3, 13, null]}, "conductivity_over_relaxation_time_by_axis_1e18_per_ohm_m_s": {"best conducting": {"300 K": [0.81, 3.5, 17, null], "600 K": [1.6, 3.1, 16, null], "900 K": [3.1, 3.8, 15, null]}, "second": {"300 K": [0.53, 2.7, 15, null], "600 K": [1.2, 2.5, 14, null], "900 K": [2.5, 3.1, 13, null]}, "third": {"300 K": [0.52, 2.5, 12, null], "600 K": [1.1, 2.3, 12, null], "900 K": [2.3, 2.8, 11, null]}}, "undoped_seebeck_coefficient_microvolt_per_K": {"300 K": -70, "600 K": -74, "900 K": -91}, "undoped_seebeck_coefficient_with_scattering_by_density_of_states_microvolt_per_K": {"300 K": -102, "600 K": -63, "900 K": -47}, "undoped_seebeck_coefficient_by_axis_microvolt_per_K": {"best conducting": {"300 K": -67, "600 K": -67, "900 K": -79}, "second": {"300 K": -69, "600 K": -78, "900 K": -99}, "third": {"300 K": -78, "600 K": -81, "900 K": -96}}, "undoped_conductivity_over_relaxation_time_1e18_per_ohm_m_s": {"300 K": 0.4, "600 K": 1.2, "900 K": 2.6}, "undoped_conductivity_over_relaxation_time_by_axis_1e18_per_ohm_m_s": {"best conducting": {"300 K": 0.53, "600 K": 1.5, "900 K": 3.1}, "second": {"300 K": 0.34, "600 K": 1.1, "900 K": 2.4}, "third": {"300 K": 0.33, "600 K": 1.0, "900 K": 2.2}}, "undoped_carriers_of_each_sign_per_cm3": {"300 K": 6.4e+17, "600 K": 2.9e+18, "900 K": 9.6e+18}, "fermi_level_above_the_conduction_band_bottom_eV": {"300 K": [0.07, 0.23, 0.41, null], "600 K": [0.09, 0.18, 0.39, null], "900 K": [0.11, 0.15, 0.35, null]}, "conductivity_mass_in_electron_masses": {"300 K": [0.056, 0.098, 0.19, null], "600 K": [0.086, 0.11, 0.2, null], "900 K": [0.14, 0.15, 0.21, null]}, "seebeck_mass_in_electron_masses": {"300 K": [0.047, 0.11, 0.41, null], "600 K": [0.084, 0.14, 0.44, null], "900 K": [0.2, 0.24, 0.49, null]}, "highest_power_factor_over_relaxation_time_1e10_W_per_m_K2_s": {"300 K": 6.4, "600 K": 25, "900 K": 49}, "doping_at_that_power_factor_per_cm3": {"300 K": 2e+20, "600 K": 3e+20, "900 K": 3e+20}, "seebeck_coefficient_at_that_power_factor_microvolt_per_K": {"300 K": -48, "600 K": -91, "900 K": -120}, "with_a_coefficient_of_at_least_100_microvolt_per_K": {"highest_power_factor_over_relaxation_time_1e10_W_per_m_K2_s": {"600 K": 21}, "doping_at_that_power_factor_per_cm3": {"600 K": 2e+20}, "seebeck_coefficient_at_that_power_factor_microvolt_per_K": {"600 K": -101}}, "gap_of_these_bands_eV": 0.02}, "structure": {"cell": {"a": 14.137, "b": 6.447, "c": 6.411, "beta": 116.45}, "sites": [["Cd", "4c", 0.1186, 0, 0.8557], ["Sn", "4c", 0.1219, 0.5242, 0.3823], ["Sb", "2a", 0, 0.2658, 0], ["Sb", "4c", 0.2497, 0.2648, 0.7544], ["As", "2b", 0, 0.7587, 0.5]], "relaxed_in": "r²SCAN+rVV10", "starting_structure": "a calculated one from the Open Quantum Materials Database"}, "ground_state": {"method": "r²SCAN+rVV10", "program": "dft", "energy_above_hull_meV_per_atom": 9, "magnetic_order": "none"}, "notes_on_the_results": {"notes": ["The undoped crystal's own electrons and holes change the coefficient by 10 μV/K or more up to 10¹⁸ per cm³ at 300 K, up to 10¹⁸ at 600 K and up to 10¹⁹ at 900 K, and the second set's often at heavier doping and lower temperature too. Those values hang on the gap, and on giving electrons and holes the same relaxation time. r²SCAN usually makes a gap too narrow. HSE06 gives these bands a gap of 0.04 eV.", "The bands have a gap of 0.02 eV, against a gap or overlap of under 0.05 eV without spin–orbit coupling. A narrow gap or an overlap can change much with the method, and these results with it.", "Within 0.3 eV of their bottom, the conduction bands have minima at Γ (one valley) and at the zone-boundary point k = (0.5, 0.5, −0.5) (2 valleys, 0.24 eV higher). Here k is in the reciprocal axes of the conventional cell. Valleys with a barrier of under 15 meV between them count as one.", "If the real crystal has a gap, even HSE06 may leave it too narrow or closed, since the structure was relaxed without one, which can move the bonds that set it.", "A null Seebeck coefficient at one doping is where the Fermi level would lie over 0.5 eV beyond the gap, which wasn't calculated.", "The highest power factor is sought among the dopings of 10¹⁷ to 10²¹ per cm³ that give the coefficient the carriers' own sign, and leave the Fermi level within 0.5 eV of the gap. At 300, 600 and 900 K it is still rising at one of those limits. At 300 and 600 K its coefficient is under 100 μV/K in size, so the carriers' own conduction of heat would leave a poor thermoelectric.", "The remaining notes are on the crystal's structure and ground state.", "The ground state's bands, in r²SCAN+rVV10, touch or overlap only slightly, and that functional can close a real gap."]}, "run_times": {"this_property": ["r²SCAN single point (8 atoms, 32 k-points): 9 s on 4 vCPUs (AMD EPYC).", "r²SCAN single point (8 atoms, 320 k-points): 18 s on 16 vCPUs (AMD EPYC).", "r²SCAN single point with band energies (8 atoms, 200 k-points, bands at 242 k-points): 27 s on 16 vCPUs (AMD EPYC).", "r²SCAN single point with band energies, 3 runs (8 atoms, 200 k-points): from 30 s (bands at 4 k-points) to 35 s (bands at 16 k-points) on 4 vCPUs (AMD EPYC), summing to 97 s.", "r²SCAN+SOC single point with band energies, 4 runs (8 atoms, 200 k-points): from 52 s (bands at 44 k-points) to 1.8 min (bands at 178 k-points) on 16 vCPUs (AMD EPYC), summing to 6.0 min.", "BoltzTraP2, band interpolation and Boltzmann transport (8 atoms, 10 bands, 492 irreducible k-points): 23 s on 4 vCPUs (AMD EPYC).", "BoltzTraP2, band interpolation and search for valleys (8 atoms, 10 bands, 492 irreducible k-points): 19 s on 4 vCPUs (AMD EPYC).", "Together these used 2.0 vCPU-hours."]}}